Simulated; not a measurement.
{"material": "ZrO2 with Mo on 6.25% of the cation sites and compensating vacancies on 3.12% of the cation sites, stress-free", "series": ["Fluorite oxides with 2 Mo on cation sites and 1 cation vacancy, in a cell of 32 formula units, stress-free: the host changes", "ZrO2 with 2n Mo on cation sites and n cation vacancies, in a cell of 32 formula units, stress-free: the number n changes"], "method": "Plane-wave PAW DFT in our DFT code, with static nuclei, in a neutral periodic cell of 32 formula units, Zr29Mo2O64. Structures were searched with the learned potential PET-MAD, which also proposed the steps, and relaxed on r²SCAN+rVV10's forces at the k-point (¼, ¼, ¼). Values in r²SCAN, PBEsol and LDA are each relaxed again in that functional, on its own lattice, and HSE06's are single points on the r²SCAN+rVV10 structures. Energies, gaps and charges are taken on four k-points that include Γ, after a search for lower electronic states, which also tries spin in the main method, and in the others if the gap is narrow. A gap is between the last filled and the first empty level there, a defect's included. The smooth cutoff is centred at 570 eV, or 510 eV in HSE06. The cell's edges are free and its angles held. The polar phase's long axis is a, its polar and spacer layers alternate along b, and its polar axis is c. Space groups are those of the pure oxides. The starting state was tested for a plateau by relaxing its atoms further, towards 0.001 eV/Å, and then its cell if they moved, and any fall of over 0.5 meV per formula unit was kept. The reversed states and any minimum on a route weren't tested so. The cations are in one fixed quasi-random arrangement. Coordinations are Hoppe's effective ones, with their weighted bond lengths. The dopants' and vacancies' sites aren't searched again in the reversed state, so it can differ in energy. Uniform reversal is a climbing elastic band on which the rows of anions along c are held in step, as is the ions' net shift along a and b. The atoms are otherwise free. A barrier is its top over the starting state. That top wasn't tested for a second unstable direction, so a lower way may lie beside it. The polarisation is half the charge that a reversal moves along c, by Berry phases. Those phases, and the images' and the reversed state's energies, are at (¼, ¼, ¼). The steepest slope is the field along c at which the band's own path would run downhill throughout. Nothing is relaxed in a field, so it only estimates the intrinsic coercive field. Real films switch by nuclei and moving walls, at lower fields. The free path holds no atoms, and its barrier depends on the cell's size. It was searched with PET-MAD, on which its way between the saddles rests. The other methods have only the saddle that is highest in the main one.", "known_errors": ["The checks against measurements give mean differences, for r²SCAN+rVV10 unless another method is named. Our marks were set beforehand. A value's is in brackets, and changes between compositions or stresses have to be within 50% of their size, with 80% going the right way.", "The polarisation by the tetragonal route, against spontaneous ones inferred from Y-doped HfO2 films: 12% off on 3 values (mark 20%). This met our marks.", "That polarisation, against √3 times the remanent one of (111) HfO2 films with Ce, Y or Zr: 2.1 times as large on 5 values (mark 20%); the changes are 46% off; 2 of 2 go the right way. This missed our marks. A remanent value counts only the part of a film that is polar and switches.", "The steepest slope of a uniform reversal's energy against its polarisation, on the route where it's least, against the coercive fields along c of (111) HfO2 films with Ce, Y or Zr: 7.7 times as large on 5 values (mark 50%). This missed our marks. Films switch by nuclei and moving walls.", "Barriers have no measured values. Other dopants weren't checked, nor the effects of vacancies or strain.", "VASP's r²SCAN+rVV10 differs by 4% on 22 barriers (of 74 meV per formula unit on average).", "In undoped crystals, on 24 barriers (of 106 meV per formula unit on average), the differences from the RPA are 5% for r²SCAN+rVV10, 7% for r²SCAN, 5% for PBEsol, 9% for LDA and 12% for HSE06.", "The free path is searched twice, the second time harder, and the lower sound one is kept. ", "Our DFT code warns that the Berry phases' mesh is coarse, but 2×2×4 k-points changed 15 polarisations by 0.3% at most.", "Another quasi-random arrangement of the dopants changed 48 uniform barriers by 11% on average, and 37 meV per formula unit at most."], "doubts": ["Some of these results are doubtful; see the notes after them."], "starting_state": {"r²SCAN+rVV10": {"a_b_c_A": [5.281, 5.038, 5.069], "volume_per_cation_site_A3": 33.72, "by_element": {"Mo": {"coordination": 5.4, "bond_A": 1.913, "bader_charge_e": 2.85}, "Zr": {"coordination": 6.6, "bond_A": 2.14, "bader_charge_e": 2.69}, "O": {"coordination": 3.2, "bond_A": 2.114, "bader_charge_e": -1.31}}, "mean_anion_shifts_from_fluorite_A": {"tetragonal_along_a": 0.372, "polar_along_c": 0.294, "antipolar_along_c": 0.301}}, "gap_eV": {"r²SCAN+rVV10": 2.21, "HSE06": 3.21}}, "uniform_reversal": {"by the tetragonal structure": {"motion": "The threefold oxygens go back through their fluorite sites, and the same layers end polar.", "barrier_meV_per_formula_unit": {"r²SCAN+rVV10": 32.9, "r²SCAN": 27.1, "PBEsol": 34.3, "LDA": 39.9, "HSE06": 23.7}, "polarisation_uC_per_cm2": {"r²SCAN+rVV10": 52.7, "r²SCAN": 48.8, "PBEsol": 53.8, "LDA": 56.9}, "steepest_slope_as_a_field_there_and_back_MV_per_cm": {"r²SCAN+rVV10": [9.5, 7.4], "r²SCAN": [7.9, 6.2], "PBEsol": [9.9, 7.1], "LDA": [11.4, 9.0]}, "reversed_state's_energy_meV_per_formula_unit": {"r²SCAN+rVV10": 5.4, "r²SCAN": 5.5, "PBEsol": 4.1, "LDA": 3.9}, "r²SCAN+rVV10": {"tetragonal_minimum": "yes", "anions'_mean_travel_against_the_cations_A": 0.569, "effective_charge_of_an_anion_over_that_travel_e": -1.95, "images": {"charge_switched_uC_per_cm2": [0.0, 8.2, 16.4, 26.0, 32.9, 42.3, 52.3, 61.1, 70.9, 80.3, 89.4, 97.6, 105.4], "energy_meV_per_formula_unit": [0.0, 6.8, 22.7, 32.9, 28.4, 14.9, 5.1, 11.6, 22.0, 26.1, 21.3, 11.0, 5.4], "largest_force_left_eV_per_A": 0.08}}, "top": {"r²SCAN+rVV10": {"a_b_c_A": [5.277, 5.08, 5.09], "volume_per_cation_site_A3": 34.11, "by_element": {"Mo": {"coordination": 4.5, "bond_A": 1.845, "bader_charge_e": 2.85}, "Zr": {"coordination": 6.2, "bond_A": 2.129, "bader_charge_e": 2.69}, "O": {"coordination": 2.9, "bond_A": 2.097, "bader_charge_e": -1.31}}, "mean_anion_shifts_from_fluorite_A": {"tetragonal_along_a": 0.333, "polar_along_c": 0.147, "antipolar_along_c": 0.135}}, "gap_eV": {"r²SCAN+rVV10": 2.25, "HSE06": 3.25}}}, "with the layers changing roles": {"motion": "The spacer layers turn polar as the polar ones turn into spacers. Halfway is the Pbcn structure, or the tetragonal one where the antipolar shift vanishes.", "barrier_meV_per_formula_unit": {"r²SCAN+rVV10": 93.2, "r²SCAN": 63.3, "PBEsol": 91.9, "HSE06": 43.0}, "HSE06_along_the_band": {"about": "The r²SCAN+rVV10 top is image 6, where the start is 0. HSE06 was run on each inner image whose r²SCAN+rVV10 energy over the start is positive and exceeds 80% of HSE06's at that top, and its highest counts as its top. Its own path wasn't relaxed.", "energy_by_image_meV_per_formula_unit": {"2": 21.6, "3": 37.9, "4": 39.7, "5": 30.3, "6": 24.8, "7": 29.1, "8": 41.6, "9": 43.0, "10": 26.3}}, "another_way": "In r²SCAN+rVV10 this band keeps an antipolar shift halfway, as the Pbcn structure does. A second band to the same state, begun by the tetragonal structure, has a barrier of 44.3 meV per formula unit. So this route's other values aren't for the lowest way to that state.", "polarisation_uC_per_cm2": {"r²SCAN+rVV10": 55.7, "r²SCAN": 52.3, "PBEsol": 56.6, "LDA": 59.6}, "steepest_slope_as_a_field_there_and_back_MV_per_cm": {"r²SCAN+rVV10": [12.8, 13.4], "r²SCAN": [10.1, 9.9], "PBEsol": [12.8, 13.4]}, "reversed_state's_energy_meV_per_formula_unit": {"r²SCAN+rVV10": 9.8, "r²SCAN": 11.5, "PBEsol": 9.1, "LDA": 7.9}, "no_field": "In LDA the band takes another way, or is too irregular for one.", "antipolar_shift_near_halfway_A": {"r²SCAN+rVV10": 0.35, "r²SCAN": 0.39, "PBEsol": 0.38, "LDA": 0.01}, "r²SCAN+rVV10": {"anions'_mean_travel_against_the_cations_A": 0.592, "effective_charge_of_an_anion_over_that_travel_e": -1.98, "images": {"charge_switched_uC_per_cm2": [0.0, 11.4, 24.5, 36.6, 47.2, 56.1, 57.5, 58.8, 67.8, 78.2, 90.1, 101.7, 111.5], "energy_meV_per_formula_unit": [0.0, 11.3, 41.5, 72.2, 89.0, 93.1, 93.3, 93.0, 91.1, 75.6, 43.7, 18.6, 9.8], "largest_force_left_eV_per_A": 0.07}}, "top": {"r²SCAN+rVV10": {"a_b_c_A": [5.68, 4.982, 5.19], "volume_per_cation_site_A3": 36.72, "by_element": {"Mo": {"coordination": 5.0, "bond_A": 1.88, "bader_charge_e": 2.88}, "Zr": {"coordination": 5.6, "bond_A": 2.088, "bader_charge_e": 2.69}, "O": {"coordination": 2.7, "bond_A": 2.064, "bader_charge_e": -1.31}}, "mean_anion_shifts_from_fluorite_A": {"tetragonal_along_a": 0.569, "polar_along_c": -0.007, "antipolar_along_c": 0.371}}, "gap_eV": {"r²SCAN+rVV10": 2.44, "HSE06": 3.44}}}, "across the cation planes": {"motion": "The threefold oxygens go on through a plane of cations, by the Pbcm structure. That moves charge the opposite way to the other two routes.", "barrier_meV_per_formula_unit": {"r²SCAN+rVV10": 126.8, "r²SCAN": 139.4, "PBEsol": 128.0, "LDA": 124.2, "HSE06": 155.2}, "polarisation_uC_per_cm2": {"r²SCAN+rVV10": 67.6, "r²SCAN": 70.3, "PBEsol": 67.1, "LDA": 66.1}, "steepest_slope_as_a_field_there_and_back_MV_per_cm": {"r²SCAN+rVV10": [14.8, 18.9], "r²SCAN": [15.4, 20.3], "PBEsol": [15.6, 19.9], "LDA": [16.1, 19.1]}, "reversed_state's_energy_meV_per_formula_unit": {"r²SCAN+rVV10": 4.7, "r²SCAN": 4.8, "PBEsol": 3.7, "LDA": 3.9}, "r²SCAN+rVV10": {"anions'_mean_travel_against_the_cations_A": 0.697, "effective_charge_of_an_anion_over_that_travel_e": -2.04, "images": {"charge_switched_uC_per_cm2": [0.0, 9.2, 21.1, 35.7, 52.8, 71.3, 90.8, 106.5, 118.4, 127.6, 135.2], "energy_meV_per_formula_unit": [0.0, 9.1, 40.3, 83.4, 114.8, 126.6, 111.7, 79.9, 34.0, 10.8, 4.7], "largest_force_left_eV_per_A": 0.04}}, "top": {"r²SCAN+rVV10": {"a_b_c_A": [5.284, 4.989, 5.001], "volume_per_cation_site_A3": 32.96, "by_element": {"Mo": {"coordination": 5.4, "bond_A": 1.92, "bader_charge_e": 2.84}, "Zr": {"coordination": 6.2, "bond_A": 2.129, "bader_charge_e": 2.67}, "O": {"coordination": 3.0, "bond_A": 2.098, "bader_charge_e": -1.3}}, "mean_anion_shifts_from_fluorite_A": {"tetragonal_along_a": 0.373, "polar_along_c": 0.659, "antipolar_along_c": 0.655}}, "gap_eV": {"r²SCAN+rVV10": 2.09, "HSE06": 3.12}}}}, "easiest_uniform_route": {"r²SCAN+rVV10": "by the tetragonal structure", "r²SCAN": "by the tetragonal structure", "PBEsol": "by the tetragonal structure", "HSE06": "by the tetragonal structure", "note": "r²SCAN+rVV10 counts the second band with the layers changing roles. The other methods have only the first bands."}, "lowest_free_path_found": {"search": "PET-MAD relaxed 14 paths, towards 3 reversed states. The one that was kept, by its r²SCAN+rVV10 top, began as the route by the tetragonal structure, taken as a moving front. It has 2 high summits in PET-MAD, of which r²SCAN+rVV10 refined 1. No path began from the second, lower band with the layers changing roles, which might have led to a lower one.", "barrier_meV_per_formula_unit": {"r²SCAN+rVV10": 21.7, "r²SCAN": 16.6, "PBEsol": 21.5, "LDA": 21.8, "HSE06": 11.8}, "r²SCAN+rVV10": {"barrier_eV_per_cell": 0.69, "barrier_over_the_lowest_uniform_one": 0.66, "rows_of_oxygen_at_the_top": {"under a fifth of the way": 4, "on their way": 4, "over four fifths of the way": 0}}, "top": {"r²SCAN+rVV10": {"a_b_c_A": [5.282, 5.082, 5.083], "volume_per_cation_site_A3": 34.11, "by_element": {"Mo": {"coordination": 4.9, "bond_A": 1.871, "bader_charge_e": 2.87}, "Zr": {"coordination": 6.3, "bond_A": 2.13, "bader_charge_e": 2.69}, "O": {"coordination": 3.0, "bond_A": 2.103, "bader_charge_e": -1.31}}, "mean_anion_shifts_from_fluorite_A": {"tetragonal_along_a": 0.352, "polar_along_c": 0.162, "antipolar_along_c": 0.151}}, "gap_eV": {"r²SCAN+rVV10": 2.52, "HSE06": 3.54}}}, "changes": {"from": "ZrO2, stress-free", "the barrier to uniform reversal by the tetragonal structure, in meV per formula unit": {"r²SCAN+rVV10": -9.3, "r²SCAN": -13.7, "PBEsol": -7.2, "LDA": 0.9, "HSE06": -17.4, "methods_agree_on_the_sign": "too close to tell"}, "the barrier to uniform reversal with the layers changing roles, in meV per formula unit": {"r²SCAN+rVV10": -15.9, "r²SCAN": -15.9, "PBEsol": -16.1, "HSE06": -16.5, "methods_agree_on_the_sign": "yes among these, but there is no value in LDA", "note": "The other case's record lists a doubt on this."}, "the barrier to uniform reversal across the cation planes, in meV per formula unit": {"r²SCAN+rVV10": -2.3, "r²SCAN": -3.0, "PBEsol": -6.8, "LDA": -6.5, "HSE06": -8.6, "methods_agree_on_the_sign": "yes"}, "the barrier on the lowest free path found, in meV per formula unit": {"r²SCAN+rVV10": -20.5, "r²SCAN": -24.2, "PBEsol": -20.1, "LDA": -16.5, "HSE06": -29.1, "methods_agree_on_the_sign": "yes", "note": "The two paths differ in kind, as only one has its rows in step at its top."}, "the polarisation that reverses by the tetragonal structure, in μC/cm²": {"r²SCAN+rVV10": -1.0, "r²SCAN": -2.9, "PBEsol": -0.7, "LDA": 0.5, "methods_agree_on_the_sign": "no"}, "the polarisation that reverses across the cation planes, in μC/cm²": {"r²SCAN+rVV10": 1.1, "r²SCAN": 2.5, "PBEsol": 0.9, "LDA": 0.0, "methods_agree_on_the_sign": "too close to tell"}}, "r²SCAN+rVV10_structure_at_the_top_by_the_tetragonal_structure": {"cell_A": [[10.553, 0.0, 0.0], [0.0, 10.159, 0.0], [0.0, 0.0, 10.18]], "fractional_positions": {"Mo": "0.0093 0.9987 0.0170; 0.2308 0.5107 0.2569", "Zr": "0.0052 0.0019 0.5028; 0.9973 0.2511 0.2624; 0.9862 0.2509 0.7584; 0.9967 0.5131 0.0163; 0.0037 0.5150 0.5003; 0.9940 0.7474 0.7608; 0.2450 0.0094 0.2647; 0.2377 0.9983 0.7562; 0.2624 0.2454 0.0092; 0.2565 0.2445 0.5149; 0.2291 0.5015 0.7553; 0.2677 0.7446 0.0028; 0.2497 0.7410 0.4978; 0.5117 0.0049 0.0124; 0.5022 0.9966 0.5115; 0.5073 0.2451 0.2716; 0.4875 0.2448 0.7583; 0.5121 0.5084 0.0041; 0.5122 0.4962 0.5114; 0.4919 0.7448 0.2574; 0.4850 0.7385 0.7501; 0.7435 0.9855 0.2738; 0.7362 0.0074 0.7602; 0.7561 0.2470 0.0095; 0.7637 0.2414 0.5071; 0.7416 0.5067 0.2556; 0.7438 0.5107 0.7624; 0.7573 0.7505 0.0227; 0.7620 0.7432 0.5111", "O": "0.1592 0.1559 0.1554; 0.1093 0.1408 0.3971; 0.1438 0.1431 0.6535; 0.0955 0.1174 0.9073; 0.0791 0.4047 0.1633; 0.1733 0.3912 0.3889; 0.0855 0.3915 0.6437; 0.1621 0.3721 0.8956; 0.1605 0.6237 0.1389; 0.1176 0.6269 0.3877; 0.1378 0.6434 0.6419; 0.1064 0.6290 0.8933; 0.0917 0.9122 0.1369; 0.1639 0.8977 0.4095; 0.0773 0.8975 0.6584; 0.1657 0.8782 0.8986; 0.4061 0.1313 0.1390; 0.3588 0.1093 0.3920; 0.3896 0.1132 0.6380; 0.3488 0.1094 0.8901; 0.3223 0.3836 0.1751; 0.4210 0.3430 0.4271; 0.3330 0.3562 0.6696; 0.4196 0.3507 0.9255; 0.4002 0.6264 0.1220; 0.3488 0.5990 0.3632; 0.3871 0.6131 0.6171; 0.3563 0.6097 0.8733; 0.3329 0.8651 0.1596; 0.4080 0.8446 0.4146; 0.3286 0.8533 0.6597; 0.4222 0.8513 0.9137; 0.6594 0.1273 0.1399; 0.6086 0.1207 0.3899; 0.6397 0.1372 0.6352; 0.6001 0.1403 0.8886; 0.5805 0.3910 0.1585; 0.6641 0.3763 0.4029; 0.5841 0.3947 0.6682; 0.6711 0.4006 0.9156; 0.6390 0.6372 0.1373; 0.5990 0.6225 0.3827; 0.6399 0.6340 0.6364; 0.6058 0.6398 0.8833; 0.5838 0.8895 0.1629; 0.6470 0.8743 0.4105; 0.5774 0.8949 0.6682; 0.6734 0.9044 0.9213; 0.9186 0.1168 0.1157; 0.8600 0.1215 0.3710; 0.8929 0.1140 0.6306; 0.8491 0.1293 0.8756; 0.8337 0.3455 0.1693; 0.9241 0.3530 0.4188; 0.8321 0.3554 0.6650; 0.9146 0.3690 0.9095; 0.8742 0.6032 0.1308; 0.8441 0.6000 0.4004; 0.8961 0.6142 0.6402; 0.8566 0.6359 0.8836; 0.8365 0.8717 0.1539; 0.8877 0.8738 0.4278; 0.8264 0.8471 0.6858; 0.9264 0.8783 0.9219"}}, "notes_on_the_results": {"doubts": ["A force of 0.06 eV/Å is left in the top of the route with the layers changing roles.", "In LDA the band with the layers changing roles settled on another way than in r²SCAN+rVV10, so its top (45.5 meV per formula unit) isn't counted as this route's barrier.", "In r²SCAN+rVV10 the band with the layers changing roles turns sharply at its highest image, which thus wasn't climbing when the band ended. So that barrier is only that image's height, and may be no saddle's.", "On the free path HSE06 has only a point at the r²SCAN+rVV10 top, and is much lower there. Its own top may lie elsewhere on that path and be higher."]}, "run_times": ["tighter r²SCAN+rVV10 relaxations of the phases in our DFT code, 12 runs (95 atoms): 43 to 136 s each on 8 vCPUs (AMD EPYC, Intel Xeon).", "one route's r²SCAN+rVV10 relaxations and elastic bands in our DFT code, with starts and steps from PET-MAD, 4 runs (95 atoms): 1,034 to 1,557 s each on 8 vCPUs (AMD EPYC, Intel Xeon).", "a search for paths with PET-MAD, and its r²SCAN+rVV10 saddles in our DFT code, 2 runs (95 atoms): 889 to 1,543 s each on 16 vCPUs (AMD EPYC).", "r²SCAN+rVV10 single points in our DFT code, with a search for lower electronic states and Bader charges (95 atoms): 1,003 s on 16 vCPUs (AMD EPYC).", "the phases, bands and saddle relaxed again in r²SCAN, in our DFT code, with steps from PET-MAD (95 atoms): 2,073 s on 8 vCPUs (AMD EPYC).", "tighter r²SCAN relaxations of the phases in our DFT code (95 atoms): 177 s on 8 vCPUs (AMD EPYC).", "r²SCAN single points in our DFT code, with a search for lower electronic states (95 atoms): 344 s on 16 vCPUs (AMD EPYC).", "the phases, bands and saddle relaxed again in PBEsol, in our DFT code, with steps from PET-MAD (95 atoms): 1,506 s on 8 vCPUs (AMD EPYC).", "tighter PBEsol relaxations of the phases in our DFT code (95 atoms): 879 s on 8 vCPUs (Intel Xeon).", "PBEsol single points in our DFT code, with a search for lower electronic states (95 atoms): 112 s on 16 vCPUs (AMD EPYC).", "the phases, bands and saddle relaxed again in LDA, in our DFT code, with steps from PET-MAD (95 atoms): 3,617 s on 8 vCPUs (AMD EPYC).", "tighter LDA relaxations of the phases in our DFT code (95 atoms): 135 s on 8 vCPUs (AMD EPYC).", "LDA single points in our DFT code, with a search for lower electronic states (95 atoms): 97 s on 16 vCPUs (AMD EPYC).", "HSE06 single points in our DFT code, with a search for lower electronic states, 2 runs (95 atoms): 62 to 81 s each on one H100.", "r²SCAN+rVV10 single points in our DFT code, with a search for lower electronic states and Berry phases (95 atoms): 985 s on 16 vCPUs (AMD EPYC).", "r²SCAN single points in our DFT code, with a search for lower electronic states and Berry phases (95 atoms): 1,101 s on 16 vCPUs (AMD EPYC).", "PBEsol single points in our DFT code, with a search for lower electronic states and Berry phases (95 atoms): 204 s on 16 vCPUs (AMD EPYC).", "LDA single points in our DFT code, with a search for lower electronic states and Berry phases (95 atoms): 331 s on 16 vCPUs (AMD EPYC).", "r²SCAN+rVV10 single points in our DFT code, with a search for lower electronic states, 3 runs (95 atoms): 57 to 154 s each on 16 vCPUs (AMD EPYC)."]}